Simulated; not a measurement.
{"formula": "Hf2ZrGaN", "space_group": "Cmcm", "property": "optical response and colour of a metal", "method": {"name": "r²SCAN", "program": "dft", "known_error": "In our tests on 21 metals, its reflectance near 633 nm missed the measured one by 4 percentage points in the median, but by 19 to 28 in copper, TiN and AuAl₂, and in an earlier test by 38 in VN."}, "notes": ["The spectrum is that of independent particles, without local fields or spin–orbit coupling. The free electrons' damping isn't calculated, but taken as 0.1 eV. The transitions between bands are smeared by 0.1 eV, and their lifetimes, which would smooth peaks and dips, are left out.", "A reflectance is a flat surface's at normal incidence, and the colour is that of its mirror reflection in daylight. They and ε are means over polarisations. The film is free-standing and has that mean ε, and the sunlight is AM1.5G. The sphere is far smaller than the wavelength, and a value for a range is a mean over photon energy.", "The lowest plasmon is taken as the first energy at which ε₁ rises through zero with an ε₂ under 2, or under 5 if that zero is sharp. The strongest peak of energy loss can lie far higher. Over 8 eV ε₁ often grazes zero, so the plasmon can be many eV wide, and another zero could have counted. Its energy hasn't been tested against measurement."], "structure": {"cell": {"a": 3.359, "b": 11.22, "c": 8.801}, "sites": [["Hf", "8f", 0, 0.3716, 0.0455], ["Zr", "4c", 0, 0.0499, 0.25], ["Ga", "4c", 0, 0.7496, 0.25], ["N", "4a", 0, 0, 0]], "relaxed_in": "r²SCAN", "starting_structure": "a calculated one, made by putting other elements into a structure from the Materials Project or the Crystallography Open Database and relaxing it with the learned potential PET-OMat"}, "values": {"unscreened_plasma_energy_of_free_electrons_eV": 4.12, "least_unscreened_plasma_energy_over_polarisations_eV": 2.39, "polarisation_of_plasmon_and_onset": "along a", "lowest_plasmon_eV": 16.62, "interband_onset_eV": null, "reflectance_percent": {"450 nm": 45, "550 nm": 47, "633 nm": 49, "650 nm": 49}, "permittivity_at_633_nm": {"ε1": 4.3, "ε2": 18}, "interband_ε2": {"0.5 eV": 34, "0.75 eV": 23, "1 eV": 20, "1.25 eV": 14, "1.5 eV": 15, "2 eV": 17, "3 eV": 12, "5 eV": 7.3}, "colour_CIELAB": {"L*": 74, "a*": 1, "b*": 2, "C*": 2}, "sunlight_absorbed_by_an_opaque_piece_percent": 48, "daylight_through_a_10_nm_film_percent": 28, "width_of_hyperbolic_range_eV": 0.0, "absorption_of_a_small_sphere_in_water_um2_per_um3": {"400 to 700 nm": 15, "700 to 1350 nm": 6.5}, "mean_interband_ε2_from_800_to_2500_nm": 20}, "ground_state": {"method": "r²SCAN", "program": "dft", "energy_above_hull_meV_per_atom": 5, "magnetic_order": "none"}, "notes_on_the_results": {"notes": ["The free electrons' plasma energy is 4.12 eV (5.8 along a, 2.4 along b and 3.4 along c). The plasmon is given for light polarised along a, where the crystal conducts best. That polarisation's ε₁ first rises through zero at 1.72 eV, but with an ε₂ of 14 that is too damped to count as a plasmon. The lowest zero that is sharp, or has little loss, is the plasmon at 16.62 eV.", "Up to 8 eV, the mean ε₂ of the transitions between bands has a local peak of 19 at 1.8 eV. For light polarised along a, the ε₂ of the transitions between bands is already over 1 at 0.3 eV, the lowest energy that is looked at, so no onset is given. A clear window, in which it stays under 1 just above the plasmon, is looked for only where the plasmon lies under 5 eV.", "At 633 nm, by axis, ε is −0.34 + 13i along a, 7.2 + 21i along b and 5.9 + 19i along c. Depending on the polarisation, it reflects 48% along a, 50% along b and 49% along c, a contrast of 2 points.", "The absorption of a small sphere of it in water has no strong, clear peak between 0.5 and 5 eV, but rises to 52 μm² per μm³ by 5 eV. The sphere's plasmon needs ε₁ near −3.5 and a small ε₂.", "From 0.58 eV to 1.71 eV, ε₁ is negative for one polarisation and positive for another, and that is the widest of several such stretches. But to count as hyperbolic it has to be larger in size than ε₂ in both, and no such range is 0.05 eV wide. Within that stretch it comes nearest at 1.34 eV, where ε is −7.3 + 10i along a, 8.7 + 17i along b and 11 + 16i along c."]}, "run_times": {"this_property": ["r²SCAN single point with independent-particle optics (10 atoms, 432 k-points, 216-point k-mesh for the optics, 164 bands, k·p interpolation between the k-points): 2.2 min on 4 vCPUs (AMD EPYC)."]}}